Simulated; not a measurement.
{"formula": "SrZrO3", "space_group": "Pnma", "property": "relaxed structure and ground state", "method": {"name": "r²SCAN", "program": "dft", "in_general": "The crystal is relaxed with density functional theory in a plane-wave PAW code, using r²SCAN, a meta-GGA functional, with spin. DFT starts from a learned potential's guess (PET-MAD or PET-OMat) where that lies near the starting structure, and from the starting structure too where the guess goes far. A few collinear magnetic orders are tried wherever a moment survives, and the relaxation keeps the starting symmetry unless such an order lowers it. All this is at 0 K, for perfectly ordered crystals, without zero-point energy, spin–orbit coupling, a Hubbard U or long-range dispersion forces."}, "structure": {"cell": {"a": 5.839, "b": 8.209, "c": 5.794}, "sites": [["Sr", "4c", 0.0303, 0.25, 0.4933], ["Zr", "4a", 0, 0, 0], ["O", "4c", 0.4814, 0.25, 0.5744], ["O", "8d", 0.2147, 0.5393, 0.7145]], "relaxed_in": "r²SCAN", "starting_structure": "a measured one from the Crystallography Open Database", "before_relaxation": {"space_group": "Pnma", "cell": {"a": 5.811, "b": 8.196, "c": 5.791}, "sites": [["Sr", "4c", 0.0242, 0.25, 0.496], ["Zr", "4a", 0, 0, 0], ["O", "4c", 0.488, 0.25, 0.589], ["O", "8d", 0.208, 0.525, 0.7197]]}}, "values": {"volume_Å3_per_atom": 13.89, "density_g_per_cm3": 5.42, "formation_energy_eV_per_atom": -3.592, "cohesive_energy_eV_per_atom": 6.79, "band_gap_eV": 4.29, "least_direct_gap_eV": 4.31, "magnetic_order": "none"}, "measured": ["Measured at an unlisted temperature: a = 5.811 Å, b = 8.196 Å and c = 5.791 Å (Cavalcante et al., Solid State Sciences 9, 1020, 2007; COD 1528398). The relaxed volume is 0.7% larger. In the measured cell, the relaxed fractional coordinates put every atom within 0.13 Å of its measured place."], "notes_on_the_results": {"notes": ["Relaxed SrZrO₃: space group Pnma, 20 atoms in the primitive cell, 13.89 Å³ per atom, 5.42 g/cm³", "Neighbours: Sr has 10 O at 2.52 to 3.30 Å [2 more O at 3.45 Å]. Zr has 6 O at 2.10 Å [ZrO₆ octahedron]. O1 has 2 Zr at 2.10 Å (156° apart) and 4 Sr (2 at 2.52 to 2.68 and 2 at 3.24 to 3.30 Å). O2 has 2 Zr at 2.10 Å (156° apart) and 3 Sr (1 at 2.55, 1 at 2.80 and 1 at 2.91 Å). The shortest Sr–Zr distance is 3.43 Å.", "Formation energy: −3.592 eV per atom, from fcc Sr (space group Fm-3m, ferromagnetic in r²SCAN, unlike the real metal; the moments lower it by about 8 meV per atom), ω-Zr (space group P6/mmm, lower in r²SCAN than its usual form) and O₂ molecules.", "Magnetism: no moments survive from a start with parallel spins.", "Band gap (r²SCAN): 4.29 eV, indirect, from a point near k = (0, 0.08, 0.12) to Γ. At their nearest, the two edges' k-points lie 0.15 Å⁻¹ apart. The least direct gap is 4.31 eV, at Γ. Here k is in the reciprocal axes of the conventional cell."]}, "run_times": {"this_calculation": ["r²SCAN single point, 2 runs (20 atoms): 14 s (150 k-points) and 18 s (36 k-points, spin-polarised) on 4 vCPUs.", "r²SCAN relaxation (20 atoms, 36 k-points, 4 steps): 3 s on one H100 GPU.", "r²SCAN single point with band energies, 3 runs (20 atoms, 36 k-points): from 15 s (bands at 7 k-points) to 18 s (bands at 33 k-points) on 4 vCPUs, summing to 49 s.", "Together these used 5.4 vCPU-minutes and 3 s of an H100."]}}